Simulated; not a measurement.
{"fragment": "CH3N(CH2)CH2CH2N(CH3)CH3", "formula": "C6H15N2", "face": "CoSi(100)", "about": "Part of a network of reactions for the thermal atomic layer deposition of CoSi on itself. The slab was cut from the crystal at rev-vdW-DF2's lattice (a = 4.419 Å), and is 7.5 Å thick, with its lowest 50% of atoms held and Co and Si outermost. In rev-vdW-DF2 it had the lowest surface energy, by only 1 to 3%, of 29 endings of 6 low-index faces that aren't polar, each in its smallest cell, at chemical potentials midway between those of the film's equilibria with its two neighbouring solids. In rev-vdW-DF2's tests of this slab with Cl, CO and an adatom, a finer k-mesh than the energies' moved an energy of adsorption by up to 0.008 eV (0.5%), a wider cell (where the site was the same) by 0.005 eV (0.3%), and more held layers by 0.01 eV (0.7%), where the percentages are of those energies' mean size. The clean slab has no moment in rev-vdW-DF2, but r²SCAN+rVV10 has a magnetic state that is 20 meV an atom lower, which isn't used.", "method": "Plane-wave PAW DFT. rev-vdW-DF2 made the structures and vibrations, from starts that learned potentials proposed, and r²SCAN+rVV10, optB88-vdW and RPBE are single points on those structures. optB88-vdW is close kin to rev-vdW-DF2, so their agreement shows little, and RPBE has no dispersion, so it binds large fragments too weakly. A star marks what is adsorbed. Each fragment is alone in its cell on a clean face, where a film that grows is crowded and rough. Energies are electronic, with no zero-point energy unless they say so. The slab is Co48Si48, with its lowest 48 atoms held, in a cell of 1.17 nm² by 25 Å, with a dipole correction. Its k-mesh is 2×2 shifted for structures and 3×3 for energies, which are extrapolated from a Gaussian smearing of 0.2 eV. Each energy had a search for lower electronic states. rev-vdW-DF2's also tested for a magnet, and the other methods have spin only where it found one. Free molecules and solids were relaxed in rev-vdW-DF2 too, in cells and meshes of their own, and each method has one cutoff for them and the slab. Atoms count as bonded within 1.22 times the sum of their covalent radii plus 0.1 Å, and hollows of different stacking aren't told apart. Wavenumbers are with the slab held still, so by the reduced mass the stretch of a bond to one of its atoms is too low, by up to about half where that atom is much the lighter.", "search": "The learned potential PET-MAD relaxed 112 starts, which were made by docking it at random sites. It then tried 96 changes to the lowest. Another learned potential relaxed 144 more starts. DFT relaxed 5 of the proposed structures.", "known_errors": ["Against 9 binding energies of H, O and small molecules on Ru, Rh and Ir, derived from measurements, the mean absolute error was 0.33 eV (29% of the mean size) in rev-vdW-DF2, 0.49 (43%) in r²SCAN+rVV10, 0.33 (29%) in optB88-vdW and 0.29 (25%) in RPBE. In rev-vdW-DF2, all of them were too strong. RPBE's error is mostly that of NH₃ and two alkanes, which it binds too weakly or not at all. In rev-vdW-DF2, 7 differences between them of over 0.2 eV (0.61 on average) were 25% off, and 100% had the right sign. So rev-vdW-DF2 missed our pass mark (0.2 eV and 25%, with differences under 50% off and 85% right in sign). Trends between faces are barely tested. No measured case had a halogen, a precursor or a large ligand, or was on Mo or a compound.", "A random 75 early fragments were searched again, about three times as hard and from another seed. In rev-vdW-DF2 that found a state over 0.1 eV lower (3% of a mean formation energy) in 6 of them, by at most 0.8 eV. The larger ones among them had had about 50 to 65 starts on PET-MAD, where later ones have 112."], "formation_energy_eV": {"reaction": "6 CH4(g) + 2 NH3(g) → CH3N(CH2)CH2CH2N(CH3)CH3* + 7.5 H2(g)", "rev-vdW-DF2": 4.22, "r²SCAN+rVV10": 4.72, "optB88-vdW": 4.1, "RPBE": 7.43, "range": "3.33 eV, 65% of their mean size (0.62 eV without RPBE)", "signs": "agree"}, "in_rev-vdW-DF2": {"bonded": "C to 1 Si; N to 1 Co (×2)", "bonds_to_the_slab_Å": {"C1–Si(s)": [1.95], "N4–Co(s)": [2.08], "N15–Co(s)": [2.19]}, "own_bonds_Å": {"C1–N4": 1.51, "N4–C5": 1.48, "N4–C9": 1.5, "C9–C12": 1.54, "C12–N15": 1.51, "N15–C16": 1.49, "N15–C20": 1.48}, "bader_charge_e": -0.5, "bader_charges_e": {"C1": -0.32, "N4": -0.9, "C5": 0.3, "C9": 0.28, "C12": 0.27, "N15": -0.91, "C16": 0.29, "C20": 0.29}, "work_function_eV": {"clean": 4.79, "with_it": 3.4}, "d_band_centre_of_the_bonded_atoms_when_clean_eV": -1.05, "largest_move_of_a_slab_atom_Å": 0.25, "poses_and_their_eV_above_it_on_the_structures_mesh": [["C to 1 Si; N to 1 Co (×2)", 0.0], ["C to 1 Si; N to 1 Co (×2)", 0.06], ["C to 1 Co; N to 1 Si; N to 1 Co", 0.15], ["C to 1 Co; N to 1 Co (×2)", 0.21], ["C to 1 Co; N to 1 Co (×2)", 0.23]], "structure_Å": "C1 0.00 0.00 2.01; H2 -0.52 -0.93 2.27; H3 -0.28 0.78 2.74; N4 1.49 -0.26 2.06; C5 1.78 -1.35 3.02; H6 1.22 -2.25 2.72; H7 2.85 -1.59 3.02; H8 1.46 -1.05 4.04; C9 2.18 0.99 2.50; H10 1.73 1.30 3.46; H11 1.93 1.76 1.75; C12 3.70 0.85 2.65; H13 4.06 0.02 2.03; H14 3.94 0.61 3.71; N15 4.52 2.06 2.28; C16 5.88 1.86 2.85; H17 6.54 2.67 2.52; H18 6.30 0.91 2.50; H19 5.83 1.84 3.96; C20 3.97 3.27 2.93; H21 4.61 4.13 2.68; H22 3.95 3.14 4.03; H23 2.96 3.49 2.57; Si(s) -0.38 0.37 0.13; Co(s) 1.84 -0.75 0.06; Co(s) 4.80 2.32 0.12"}, "run_times": ["a search for a fragment's poses with the learned potential PET-MAD (119 atoms): 1,389 s on 16 vCPUs (AMD EPYC).", "relaxations with a learned potential, and not DFT (119 atoms): 25 s on one shared H100.", "rev-vdW-DF2 relaxation of a slab, 6 runs (96 to 119 atoms): 26 to 213 s each on 16 vCPUs (AMD EPYC).", "rev-vdW-DF2 single point on a slab, with a search for lower electronic states, 3 runs (96 to 119 atoms): 18 to 567 s each on 16 vCPUs (AMD EPYC).", "r²SCAN+rVV10 single point on a slab, with a search for lower electronic states, 2 runs (96 to 119 atoms): 173 to 235 s each on 16 vCPUs (AMD EPYC).", "optB88-vdW single point on a slab, with a search for lower electronic states, 2 runs (96 to 119 atoms): 42 to 77 s each on 16 vCPUs (AMD EPYC).", "RPBE single point on a slab, with a search for lower electronic states, 2 runs (96 to 119 atoms): 36 to 75 s each on 16 vCPUs (AMD EPYC).", "rev-vdW-DF2 force constants of an adsorbate by finite differences in the DFT code, 4 runs (119 atoms): 881 to 1,240 s each on 16 vCPUs (AMD EPYC, Intel Xeon)."]}